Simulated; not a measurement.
{"formula": "Hf3TaRu2", "space_group": "P4/mmm", "property": "relaxed structure and formation energy", "method": {"name": "r²SCAN", "program": "dft", "known_error": "On alloys and other crystals with few anions or none in our tests, it missed measured formation enthalpies by 0.05 eV per atom and volumes by 1.5% on average. Its competing phases and elements may have used any of our builds. Put on one zero, their energies agreed within 0.13 meV per atom in nine of ten, but about one magnetic run in fifty ended in another state."}, "notes": ["A learned potential took the relaxation's first steps, and DFT finished it. No distortion of lower symmetry was looked for, except any that an order of spins or orbitals brings, so the crystal may be unstable against one.", "The values with spin–orbit coupling rest on a further run, with no atom moved. All the others leave it out.", "The hull is built from a list of measured and predicted phases of these elements, in the same method. Most of those were relaxed by a learned potential and then loosely by DFT, which in a few left the potential's cell as it was.", "In our tests the cohesive energies of 22 transition metals missed by 0.4 eV per atom on average, and a compound carries its elements' errors in proportion.", "The states at the Fermi level are averaged over about 0.1 eV.", "A label such as Hf1 counts that element's sites, in the structure's order.", "The formation energy is relative to hcp Hf, bcc Ta and hcp Ru.", "Our list of phases has no other structure of this formula, so none was compared."], "values": {"formation_energy_eV_per_atom": -0.525, "energy_above_hull_meV_per_atom": 52, "cohesive_energy_eV_per_atom": 7.13, "band_gap_eV": 0.0, "states_at_fermi_level_per_eV_per_atom": 0.65, "unenhanced_sommerfeld_coefficient_mJ_per_K2_per_mol_of_atoms": 1.53, "density_g_per_cm3": 14.22, "volume_Å3_per_atom": 17.87, "magnetic_order": "none", "formation_energy_with_spin_orbit_eV_per_atom": -0.534, "band_gap_with_spin_orbit_eV": 0.0, "states_at_fermi_level_with_spin_orbit_per_eV_per_atom": 0.66, "dimensions_of_bonding": 3, "is_polar": false, "nearest_neighbours_Å": {"Hf–Ru": 2.79, "Hf–Ta": 2.98}, "neighbours": {"Hf1": "8 Ru at 2.79 Å and 6 Hf at 3.23 Å", "Hf2": "4 Ru at 2.80 Å, 4 Ta at 2.98 Å and 5 Hf at 3.23 Å", "Ta": "8 Hf at 2.98 Å and 4 Ta at 3.23 Å", "Ru": "8 Hf (4 at 2.79 and 4 at 2.80 Å) and 5 Ru (1 at 3.22 and 4 at 3.23 Å)"}, "shortest_distances_of_other_pairs_Å": {"Ta–Ru": 3.54}, "lowest_mixture_of_other_formulas": [{"formula": "HfRu", "space_group": "Pm-3m", "share_of_atoms": 0.667, "formation_energy_eV_per_atom": -0.864, "structure_is_from": "the Materials Project"}, {"formula": "Ta", "space_group": "P-42_1m", "share_of_atoms": 0.167, "formation_energy_eV_per_atom": -0.01, "lies_below_the_elements_reference": true, "structure_is_from": "the Materials Project"}, {"formula": "Hf", "share_of_atoms": 0.167}], "energy_above_that_mixture_meV_per_atom": 52}, "structure": {"cell": {"a": 3.226, "c": 10.304}, "sites": [["Hf", "1a", 0, 0, 0], ["Hf", "2g", 0, 0, 0.3136], ["Ta", "1d", 0.5, 0.5, 0.5], ["Ru", "2h", 0.5, 0.5, 0.1562]], "relaxed_in": "r²SCAN", "before_relaxation": {"source": "a calculated one from the Alexandria database", "space_group": "P4/mmm", "cell": {"a": 3.243, "c": 10.298}, "sites": [["Hf", "1a", 0, 0, 0], ["Hf", "2g", 0, 0, 0.315], ["Ta", "1d", 0.5, 0.5, 0.5], ["Ru", "2h", 0.5, 0.5, 0.1565]]}}, "notes_on_the_results": {"notes": ["No lower state came from starting with parallel or opposed spins."]}, "run_times": {"relaxation_and_ground_state": ["The learned potential PET-MAD, first guess at the structure, which DFT may not use (6 atoms): 13 s on 4 vCPUs (AMD EPYC).", "r²SCAN single point, 10 runs: from 9 s (6 atoms, 288 k-points, light settings) to 33 s (12 atoms, 144 k-points, spin-polarised, light settings) on 4 vCPUs (AMD EPYC), summing to 3.0 min.", "r²SCAN relaxation (6 atoms, 384 k-points, 5 steps): 18 s on 4 vCPUs (AMD EPYC).", "r²SCAN relaxation (6 atoms, 864 k-points, 5 steps): 9 s on 16 vCPUs (AMD EPYC).", "r²SCAN single point with band energies (6 atoms, 392 k-points, bands at 207 k-points): 23 s on 4 vCPUs (AMD EPYC).", "r²SCAN single point with density of states (6 atoms, 243 k-points, 1,944-point k-mesh for the density of states): 14 s on 4 vCPUs (AMD EPYC).", "r²SCAN+SOC single point with density of states (6 atoms, 243 k-points, 1,944-point k-mesh for the density of states): 19 s on 16 vCPUs (AMD EPYC).", "Together these used 24 vCPU-minutes."]}}